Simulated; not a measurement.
{"formula": "NH4Co(HCO2)Cl2", "space_group": "C2/c", "property": "effective masses", "method": {"name": "r²SCAN+U+rVV10 without spin–orbit coupling or phonons, as the bare bands' conductivity masses, averaged over each edge's carriers at 300 K", "program": "The DFT code and BoltzTraP2 26.3.1"}, "notes": ["A carrier's mass is the harmonic mean over directions.", "The distance to the next band is the least at one k-point, among the states within 0.1 eV of the edge.", "The moments are held in their order, which a real crystal may have lost at 300 K. Another order, even of nearly the same energy, can halve or double a heavy mass.", "Values are capped at 50 mₑ. A heavier mass is only rough, and the interpolation's noise can make it far too light.", "These masses can depend strongly on the U, and with the same U two codes differed by a quarter in one of our tests. Real carriers in such a crystal may hop as small polarons, which are left out.", "Coordinates of k are in the reciprocal axes of the conventional cell.", "The remaining notes are on the crystal's structure and ground state.", "In our tests on oxides, the gap in r²SCAN with a U missed measured ones by 0.5 eV on average, and was about as often too wide as too narrow.", "r²SCAN+U+rVV10 can choose the wrong magnetic order, or give one to a crystal that really has none."], "caution": "Some of these results are doubtful; see the notes after them.", "structure": {"cell": {"a": 7.564, "b": 11.293, "c": 6.82, "beta": 108.15}, "sites": [["N", "4e", 0, 0.3223, 0.25], ["H", "4e", 0, 0.6767, 0.25], ["H", "8f", 0.0191, 0.2698, 0.3797], ["H", "8f", 0.1127, 0.3763, 0.2677], ["Co", "4a", 0, 0, 0], ["C", "4e", 0, 0.7739, 0.25], ["O", "8f", 0.0137, 0.1762, 0.5901], ["Cl", "8f", 0.2347, 0.0443, 0.3315]], "relaxed_in": "r²SCAN+U+rVV10 (U = 2.3 eV on Co)", "starting_structure": "a calculated one from the Materials Project"}, "values": {"electron_mass_mₑ": 27, "electron_masses_by_direction_mₑ": {"along b": 18, "at 4° from [10−1]": 28, "at 2° from [101]": "over 50"}, "electron_density_of_states_mass_mₑ": 16, "effective_density_of_conduction_states_at_300_K_per_cm3": 1.7e+21, "conduction_bottom_at": "zone-boundary point k = (0, 0, 0.5)", "distance_to_the_next_conduction_band_of_its_spin_eV": 0.78, "hole_mass_mₑ": 3.9, "hole_masses_by_direction_mₑ": {"at 14° from c": 3.1, "along b": 3.3, "at 14° from the normal to the bc plane": 6.8}, "hole_density_of_states_mass_mₑ": 5.2, "effective_density_of_valence_states_at_300_K_per_cm3": 3e+20, "valence_top_at": "zone-boundary point k = (0, 1, 0)", "distance_to_the_next_valence_band_of_its_spin_eV": 0.03}, "ground_state": {"method": "r²SCAN+U+rVV10", "program": "dft", "energy_above_hull_meV_per_atom": 51, "magnetic_order": "antiferromagnetic"}, "notes_on_the_results": {"notes": ["Electrons, whose edge lies at the zone-boundary point k = (0, 0, 0.5): 17.6 mₑ along b, 28.3 at 4° from [10−1] and 52 at 2° from [101], with a harmonic mean of 26.9. Their density-of-states mass, with all bands and valleys, is 16.4 mₑ. At the edge's own wavevector, the next band of its spin lies 0.88 eV higher. Among the states within 0.1 eV of the edge, that vertical distance falls to about 0.78 eV.", "HSE06 puts the conduction bottom at zone-boundary point k = (0.5, 0.5, −0.5), so the electrons' masses may differ from these."], "on_the_method": {"known_error": "We have no test on magnets or on bands as narrow as its electrons' and holes', whose masses depend strongly on the functional and the U, and whose real carriers often hop as small polarons."}}, "run_times": {"this_property": ["r²SCAN+U+rVV10 single point with band energies, 5 runs (24 atoms, 150 k-points, spin-polarised): from 35 s (bands at 98 k-points) to 56 s (bands at 320 k-points) on 16 vCPUs (AMD EPYC), summing to 3.9 min.", "BoltzTraP2, band interpolation and Boltzmann transport (24 atoms, 10 bands, 634 irreducible k-points): 11 s on 4 vCPUs (AMD EPYC).", "Together these used 63 vCPU-minutes."]}}